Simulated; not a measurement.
{"formula": "MnGeOSe", "space_group": "P4/nmm", "property": "magnetocrystalline anisotropy and orbital moments", "method": {"name": "r²SCAN with spin–orbit coupling, in the projected form, by second variation", "program": "dft", "known_error": "On insulators with first-row d³ or high-spin d⁵ ions in our tests, it missed the measured anisotropy by up to 0.35 meV per magnetic atom. On eight of those in the DFT code, second variation missed by up to 0.13 meV, which was half of that crystal's measured value, and gave the wrong sign for one with a tiny anisotropy. r²SCAN has no unique form for spins that can tilt. On 60 random magnets with small cells, in the DFT code but with older PAW data and coarser k-meshes, the spin–orbit part in its multicollinear form, which we trust less, differed from the projected form's by a median of 21%, and had the other sign for 6. In the projected form, second variation came within 10% of self-consistent runs for 56 of the 58 of those that had both."}, "notes": ["These values belong to the calculated collinear order, which may well not be the real one, and another order would have others.", "In the calculated order, spins are opposed in half of the Mn–Mn pairs at 3.93 Å and in all at 5.07 Å. The real crystal's pattern can be another.", "The anisotropy is for 0 K, and includes the dipolar energy. We haven't tested the orbital moments against measurements.", "The remaining notes are on the crystal's structure and ground state.", "Without a U, the gap in r²SCAN+rVV10 of a compound with moments on an open d shell can be several times too narrow.", "r²SCAN+rVV10 can choose the wrong magnetic order, or give one to a crystal that really has none."], "caution": "The crystal's structure or ground state is in some doubt; see the notes after the results.", "structure": {"origin_choice": 2, "cell": {"a": 5.068, "c": 6.563}, "sites": [["Mn", "2c", 0.25, 0.25, 0.1238], ["Ge", "2c", 0.25, 0.25, 0.6788], ["O", "2c", 0.25, 0.25, 0.4208], ["Se", "2a", 0.75, 0.25, 0]], "relaxed_in": "r²SCAN+rVV10", "starting_structure": "a calculated one from the Open Quantum Materials Database"}, "values": {"anisotropy_constant_MJ_per_m3": 0.16, "anisotropy_energy_meV_per_magnetic_atom": 0.084, "easy_axis": "c", "hard_axis": "[1 −1 0]", "direction_is_clear_of_the_known_error": false, "orbital_moments_μB": {"spins along c": {"Mn": 0.013}, "spins along [110]": {"Mn": 0.008}}}, "ground_state": {"method": "r²SCAN+rVV10", "program": "dft", "energy_above_hull_meV_per_atom": 444, "magnetic_order": "antiferromagnetic"}, "notes_on_the_results": {"notes": ["Spin–orbit coupling is added to the collinear state by second variation. In r²SCAN the spin moments within atomic spheres are Mn ±3.78 μB. Without spin–orbit coupling, and on a rough k-mesh, the gap is about 0.8 eV.", "The easiest direction comes out as c. Spins along [110] cost 0.084 meV per magnetic atom more, and along [1 −1 0], the hardest, 0.162. The barrier between the first two is K = 0.160 MJ/m³, to within about 0.001 from the k-points and their smearing. In our tests on insulators semilocal functionals have missed by as much as this K, so which direction is easiest is in some doubt. The order has less symmetry than the crystal, and these directions are for one of its domains.", "In meV per magnetic atom, the energy along [110] less that along c is made of +0.092 from spin–orbit coupling in second variation and −0.008 from the dipolar fields between the atoms (without a sample's shape). Half the change in each element's spin–orbit energy is Mn +0.049, Ge +0.020, O −0.008, Se +0.033. That splits what two elements cause together equally between them, and would add up to the first part if second order were exact.", "Orbital moments are means over a site's atoms, projected on orthogonalised (Löwdin) atomic orbitals, in second variation, and positive where parallel to the atom's spin.", "The dipolar part is summed over the spin density of the run without spin–orbit coupling. It leaves out each atom's field on itself, taking an atom to be all the points that lie nearest to it. With touching spheres as the atoms, it would be −0.020 meV per magnetic atom, in place of −0.008.", "In its projected form, r²SCAN sees the spin density only along the direction that is being tested, so a tilt of the spins away from that direction has no exchange field.", "The finest k-mesh has 432 points, with a smearing of 0.05 eV. The directions are compared by their free energies at that smearing. The PAW data and the cutoff, of 594 eV, are the defaults of the DFT code.", "The remaining notes are on the crystal's structure and ground state.", "Another structure of this formula, one from OQMD in space group Pca2_1, lies 267 meV per atom below the crystal.", "In its magnetic order, a distortion strains the crystal by up to 0.2%, which is averaged out in the structure that is given."]}, "run_times": {"this_property": ["r²SCAN single point (16 atoms, 54 k-points, spin-polarised): 15 s on 4 vCPUs (Intel Xeon).", "NumPy and SciPy, dipolar sum over the spin density: 10 s on 4 vCPUs (Intel Xeon).", "r²SCAN single point with force-theorem magnetic anisotropy, continued from the converged state (16 atoms, 54 k-points, 432-point k-mesh for the non-self-consistent bands, spin-polarised): 3.7 min on 4 vCPUs (Intel Xeon).", "Together these used 17 vCPU-minutes."]}}